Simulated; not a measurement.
{"formula": "Ni3VO4(AsO4)", "space_group": "C2/m", "property": "lattice thermal conductivity", "of": {"temperature_K": 600}, "method": {"name": "the phonons' Boltzmann equation with three-phonon, four-phonon and isotope scattering but none by spins, and wave-like tunnelling between branches, on forces from r²SCAN+U", "program": "The DFT code, phono3py 4.13 and FourPhonon 1.3, with our own scripts for the force constants", "known_error": "In our test of r²SCAN near 300 K on 44 crystals that are bonded in three dimensions, it lay typically 13% above single crystals' measured values and 50% above polycrystals', and one in ten was off by a factor of 2. None of those was a metal or a magnet, or held hydrogen."}, "notes": ["The crystal is taken as perfectly ordered, and any mixing of its elements on one kind of site, as in a solid solution, would usually lower the conductivity, and greatly if their masses differ widely.", "The conductivity is a mean over directions, for the perfect lattice as it is at 0 K, whether or not that survives to this temperature.", "The force constants were fitted to the forces in 36 randomly displaced supercells, with Born charges found by perturbation theory with PBEsol+U, on the crystal as relaxed in that, with a U of 6.2 eV on Ni and 2.4 eV on V.", "The strongest bonds set the cubic forces' share, which says little of a loosely held atom.", "The carriers' medians are weighted by the heat that each mode carries, and that of the free path needn't be the product of the other two. These medians follow whichever modes still carry the heat, so more scattering can raise them.", "Branches are counted from the lowest at each wavevector.", "The phonons' mesh has 210 wavevectors, and a listed mode's share of the heat is that of all its equivalent wavevectors together. The modes nearest Γ also stand for the longer waves that the mesh misses, so their shares, and those of the lowest frequencies, depend on the mesh.", "Tunnelling between branches is in the conductivity, and is left out of the shares of the heat and of the medians.", "An element's sites are numbered in the order in which the structure lists them.", "The heat capacity and the diffusivity too are the vibrations' alone.", "Wavevectors q are in the reciprocal axes of the conventional cell.", "The remaining notes are on the crystal's structure and ground state.", "In our tests on oxides of divalent Mn or Ni, the gap in r²SCAN with a U was mostly too narrow, by up to 1.8 eV.", "r²SCAN+U can choose the wrong magnetic order, or give one to a crystal that really has none."], "values": {"conductivity_W_per_m_K": 6.1, "conductivity_by_axis_W_per_m_K": {"a": 5.4, "b": 6.2, "c": 6.8}, "isotopically_pure_conductivity_W_per_m_K": 6.2, "conductivity_in_100_nm_grains_W_per_m_K": 4.3, "conductivity_by_axis_within_one_100_nm_grain_W_per_m_K": {"a": 3.7, "b": 4.5, "c": 4.6}, "frequency_below_which_heat_is_carried_in_100_nm_grains_cm-1": {"50%": 85, "90%": 185}, "percent_of_heat_by_the_lowest_three_branches_in_100_nm_grains": 70, "lattice_thermal_diffusivity_mm2_per_s": 1.7, "isochoric_heat_capacity_MJ_per_m3_K": 3.56, "heat_carriers": {"median_free_path_nm": 34, "median_speed_km_per_s": 3.6, "median_lifetime_ps": 9.5, "percent_of_heat_capacity_that_carries_half_the_heat": 0.55}, "frequency_below_which_heat_is_carried_cm-1": {"50%": 75, "90%": 150}, "percent_of_heat_by_frequency_cm-1": {"0 to 50": 27, "50 to 75": 23, "75 to 100": 24, "100 to 125": 11, "125 to 150": 5, "150 to 175": 2, "175 to 200": 2, "200 to 225": 1, "over 225": 4}, "percent_of_heat_by_branch": {"1": 27, "2": 29, "3": 23, "4": 5, "5": 4, "6": 1, "7 to 78": 11}, "modes_that_carry_the_most_heat": [{"branch": 1, "at": "q = (0, 0, 1/5)", "equivalent_wavevectors": 2, "frequency_cm-1": 30, "speed_km_per_s": 3.6, "lifetime_ps": 77, "percent_of_heat": 4.4}, {"branch": 2, "at": "q = (0, 0, 1/5)", "equivalent_wavevectors": 2, "frequency_cm-1": 31, "speed_km_per_s": 3.8, "lifetime_ps": 54, "percent_of_heat": 3.5}, {"branch": 1, "at": "q = (1/3, 0, 0)", "equivalent_wavevectors": 2, "frequency_cm-1": 34, "speed_km_per_s": 3.5, "lifetime_ps": 50, "percent_of_heat": 3.3}, {"branch": 3, "at": "q = (0, 1/7, 1/5)", "equivalent_wavevectors": 4, "frequency_cm-1": 78, "speed_km_per_s": 6.5, "lifetime_ps": 10, "percent_of_heat": 3.3}, {"branch": 2, "at": "q = (0, 1/7, 0)", "equivalent_wavevectors": 2, "frequency_cm-1": 32, "speed_km_per_s": 3.9, "lifetime_ps": 49, "percent_of_heat": 3.2}, {"branch": 3, "at": "q = (1/3, 0, 0)", "equivalent_wavevectors": 2, "frequency_cm-1": 68, "speed_km_per_s": 6.6, "lifetime_ps": 11, "percent_of_heat": 2.8}, {"branch": 3, "at": "q = (0, 1/7, 0)", "equivalent_wavevectors": 2, "frequency_cm-1": 54, "speed_km_per_s": 6.5, "lifetime_ps": 15, "percent_of_heat": 2.8}, {"branch": 2, "at": "q = (1/3, 1/7, 0)", "equivalent_wavevectors": 4, "frequency_cm-1": 48, "speed_km_per_s": 3.7, "lifetime_ps": 22, "percent_of_heat": 2.7}], "heat_capacity_weighted_anharmonic_linewidth_percent_of_frequency": 3.2, "cubic_forces_at_classical_thermal_displacements_percent_of_harmonic": 22, "four_phonon_percent_of_heat_carrying_phonons_scattering": 6, "tunnelling_percent_of_conductivity": 10}, "structure": {"cell": {"a": 11.34, "b": 5.923, "c": 8.205, "beta": 89.98}, "sites": [["Ni", "2a", 0, 0, 0], ["Ni", "2d", 0, 0.5, 0.5], ["Ni", "8j", 0.1319, 0.2493, 0.7473], ["V", "4i", 0.377, 0, 0.8823], ["As", "4i", 0.1251, 0, 0.383], ["O", "4i", 0.0036, 0, 0.2509], ["O", "4i", 0.247, 0, 0.2647], ["O", "4i", 0.2493, 0, 0.771], ["O", "4i", 0.4987, 0, 0.2536], ["O", "8j", 0.1181, 0.2659, 0.9977], ["O", "8j", 0.1212, 0.2363, 0.4981]], "relaxed_in": "r²SCAN+U (U = 2.4 eV on Ni and 1 eV on V)", "starting_structure": "a calculated one from the Materials Project"}, "ground_state": {"method": "r²SCAN+U", "program": "dft", "energy_above_hull_meV_per_atom": 0, "magnetic_order": "antiferromagnetic"}, "notes_on_the_results": {"notes": ["The forces are those of the antiferromagnetic state that was calculated, at 0 K. Its spins then have less symmetry than the crystal, so the fit averages the force constants over their domains, and misses the harmonic forces by 0.4%. Heat that the spins carry is left out, and so is their scattering of phonons. That scattering would lower the lattice's part, above all where the spins are disordered. In our test at 300 K, MnF₂, MnO and MnTe, and NiO and Fe₂O₃ with a U, came out at 0.7 to 1.4 times their measured conductivities, but Cr₂O₃ at 3.4 times.", "The conductivity would be 6% higher without four-phonon scattering, and unchanged in the relaxation-time approximation.", "Our own correction for the longest sound waves, which phono3py's mesh samples poorly, gives 17% of the conductivity.", "The grains' walls are taken to scatter every phonon. The conductivity in grains includes 0.64 W/(m K) of tunnelling, which was calculated again with the walls' scattering added to the modes' widths. The values by axis within one grain include tunnelling.", "Tunnelling isn't calculated again for the mean values without four-phonon scattering and with one isotope of each element, but is held at 0.64 W/(m K).", "By the fitted force constants, the lowest optical mode at Γ is 124 cm⁻¹, moving the atoms mostly along a, with 50% of its kinetic energy on Ni (50% on Ni3), 20% on O, 20% on As and 10% on V; and the lowest mode of the waves that double the cell, at q = (0, 0, 1/2), is 72 cm⁻¹, moving the atoms mostly along a, with 42% of its kinetic energy on Ni (28% on Ni3 and 14% on Ni2), 28% on O (13% on O6) and 24% on As. A mode can be low because its atoms are heavy, so these shares needn't show which atom is held most loosely.", "A separate calculation of its harmonic spectrum, by frozen waves, found no imaginary mode at its own wavevectors."]}, "run_times": {"this_property": ["Drawing of randomly displaced supercells: 4 s on 4 vCPUs (AMD EPYC).", "r²SCAN+U single point, 40 runs (spin-polarised): from 31 s (156 atoms, 2 k-points) to 7.0 min (260 atoms, 4 k-points) on 16 vCPUs, summing to 90 min.", "PBEsol+U single point, 2 runs (52 atoms, spin-polarised): 18 s (24 k-points) and 61 s (80 k-points) on 16 vCPUs.", "PBEsol+U relaxation (52 atoms, 24 k-points, spin-polarised, 5 steps): 64 s on 16 vCPUs (Intel Xeon).", "PBEsol+U single point with band energies, 2 runs (52 atoms, 80 k-points, spin-polarised): 2.0 min (bands at 53 k-points) and 2.8 min (bands at 46 k-points) on 16 vCPUs (Intel Xeon).", "PBEsol+U DFPT permittivity and Born charges with their ground state (52 atoms, 36 k-points, further k-points of its own for the field's response, spin-polarised): 10 min on 16 vCPUs (Intel Xeon).", "phono3py and FourPhonon, phonon Boltzmann transport with three-phonon scattering and randomly sampled four-phonon processes, after a fit of force constants to given forces (26 atoms, 210 three-phonon q-points): 6.5 min on 16 vCPUs (AMD EPYC).", "Together these used 30 vCPU-hours."]}}